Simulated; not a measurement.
{"formula": "Sr2Pt4Sn3As", "space_group": "P-4m2", "property": "Mössbauer parameters", "of": {"nucleus": "119Sn"}, "method": {"name": "r²SCAN", "program": "dft", "known_error": "In our tests its isomer shifts missed 27 measured ones by 0.12 mm/s on average, and its splittings were typically a quarter off, and too large for tin(II)."}, "notes": ["The parameters are for atoms at rest. Velocities are for the γ ray of 23.87 keV. The splitting has the sign of eQVzz, for the excited level's tabulated quadrupole moment Q of −132 mb (Stone, IAEA, INDC(NDS)-0833, 2021). A site's number counts its element's sites in the structure's order.", "The isomer shift is against CaSnO₃ or SnO₂, from the density at the nucleus by a straight line that is fitted to the measured shifts of 27 sites. How well it ranks similar crystals hasn't been tested.", "Spin–orbit coupling is left out, which can move the gradients at and beside Pt and Sn. In our tests it moved some heavy elements' by next to nothing, and Bi's in Bi₂Se₃ by over half."], "values": {"sites": {"Sn1": {"isomer_shift_mm_per_s": 1.91, "quadrupole_splitting_mm_per_s": 1.15, "Vzz_1e21_V_per_m2": -13.8, "asymmetry": 0, "Vzz_axis": "along c"}, "Sn2": {"isomer_shift_mm_per_s": 1.66, "quadrupole_splitting_mm_per_s": 0.15, "Vzz_1e21_V_per_m2": -1.81, "asymmetry": 0.17, "Vzz_axis": "along c (towards a neighbouring Pt)"}}, "mean_isomer_shift_mm_per_s": 1.74}, "structure": {"cell": {"a": 4.674, "c": 10.34}, "sites": [["Sr", "2g", 0, 0.5, 0.253], ["Pt", "1a", 0, 0, 0], ["Pt", "1b", 0.5, 0.5, 0], ["Pt", "2g", 0, 0.5, 0.6173], ["Sn", "1c", 0.5, 0.5, 0.5], ["Sn", "2g", 0, 0.5, 0.8747], ["As", "1d", 0, 0, 0.5]], "relaxed_in": "r²SCAN", "starting_structure": "a calculated one from the Alexandria database"}, "ground_state": {"method": "r²SCAN", "program": "dft", "energy_above_hull_meV_per_atom": 82, "magnetic_order": "none"}, "notes_on_the_results": {"notes": ["By Löwdin's projections, Sn1's valence shell holds 1.41 s and 2.65 p electrons, of which the p orbital along the axis of Vzz holds 1.04 electrons, and the two across it 0.80 each on average; Sn2's valence shell holds 1.37 s and 2.79 p electrons, of which the p orbital along the axis of Vzz holds 0.93 electrons, and the two across it 0.93 each on average. These counts move charge from anions to cations, so they compare only between sites with like neighbours, and to about 0.03 electron. In our tests such counts followed large changes of a gradient, but not always those of about 10%. In a few test crystals an s electron was worth about +3.6 mm/s of shift, and a p electron −0.4."]}, "run_times": {"this_property": ["r²SCAN single point with electric field gradients (10 atoms, 1,800 k-points): 31 s on 16 vCPUs (AMD EPYC).", "r²SCAN single point with electric field gradients (10 atoms, 784 k-points): 70 s on 4 vCPUs (AMD EPYC).", "r²SCAN single point (10 atoms, 384 k-points): 40 s on 4 vCPUs (AMD EPYC).", "Together these used 16 vCPU-minutes."]}}